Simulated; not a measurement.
{"formula": "TiV3Mo3", "space_group": "P-1", "property": "relaxed structure and formation energy", "method": {"name": "r²SCAN", "program": "dft", "known_error": "On magnetic metals in our tests, it missed measured formation enthalpies by 0.08 eV per atom and volumes by 2% on average. Its competing phases and elements may have used any of our builds. Put on one zero, their energies agreed within 0.13 meV per atom in nine of ten, but about one magnetic run in fifty ended in another state."}, "notes": ["A learned potential took the relaxation's first steps, and DFT finished it. No distortion of lower symmetry was looked for, except any that an order of spins or orbitals brings, so the crystal may be unstable against one.", "The hull is built from a list of measured and predicted phases of these elements, in the same method. Most of those were relaxed by a learned potential and then loosely by DFT, which in a few left the potential's cell as it was.", "In our tests the cohesive energies of 22 transition metals missed by 0.4 eV per atom on average, and a compound carries its elements' errors in proportion.", "The states at the Fermi level are averaged over about 0.1 eV.", "A label such as V1 counts that element's sites, in the structure's order.", "The formation energy is relative to ω-Ti (lower in r²SCAN than its usual form), bcc V and bcc Mo.", "Our list of phases has no other structure of this formula, so none was compared.", "r²SCAN can give a metal moments that are too large, or that the real one lacks, and can choose the wrong order."], "values": {"formation_energy_eV_per_atom": -0.08, "energy_above_hull_meV_per_atom": 40, "cohesive_energy_eV_per_atom": 5.16, "band_gap_eV": 0.0, "states_at_fermi_level_per_eV_per_atom": 0.99, "unenhanced_sommerfeld_coefficient_mJ_per_K2_per_mol_of_atoms": 2.34, "density_g_per_cm3": 7.88, "volume_Å3_per_atom": 14.71, "magnetic_order": "antiferromagnetic", "kind_of_order_is_decided_in_this_method": true, "net_moment_μB_per_formula_unit": 0.0, "dimensions_of_bonding": 3, "is_polar": false, "nearest_neighbours_Å": {"V–V": 2.58, "Mo–Mo": 2.61, "V–Mo": 2.62, "Ti–Mo": 2.65}, "neighbours": {"Ti": "7 Mo (5 at 2.65 to 2.74 and 2 at 3.08 to 3.10 Å), 6 V at 2.74 to 3.07 Å and 1 Ti at 3.07 Å", "V1": "5 V at 2.58 to 3.08 Å, 7 Mo (4 at 2.62 to 2.69 and 3 at 3.11 to 3.14 Å) and 2 Ti at 2.76 and 3.03 Å", "V2": "6 V at 2.58 to 2.92 Å, 6 Mo (1 at 2.67 and 5 at 3.02 to 3.17 Å) and 2 Ti at 2.74 and 2.76 Å", "V3": "6 V (3 at 2.61 to 2.69 and 3 at 3.04 to 3.12 Å), 6 Mo (5 at 2.66 to 2.71 and 1 at 3.10 Å) and 2 Ti at 3.04 and 3.07 Å", "Mo1": "6 Mo (4 at 2.61 to 2.70 and 2 at 3.07 to 3.13 Å), 6 V (3 at 2.67 to 2.71 and 3 at 3.10 to 3.13 Å) and 2 Ti at 2.74 and 3.08 Å", "Mo2": "6 V (3 at 2.62 to 2.68 and 3 at 3.11 to 3.17 Å), 3 Ti (1 at 2.65 and 2 at 2.67 Å) and 5 Mo (2 at 2.66 and 3 at 3.11 to 3.14 Å)", "Mo3": "7 V at 2.64 to 3.14 Å, 5 Mo at 2.66 to 3.11 Å and 2 Ti at 2.69 and 3.10 Å"}, "lowest_mixture_of_other_formulas": [{"formula": "V3Mo2", "space_group": "R-3m", "share_of_atoms": 0.714, "formation_energy_eV_per_atom": -0.121, "structure_is_by_analogy": true}, {"formula": "Ti3Mo2", "space_group": "R-3m", "share_of_atoms": 0.179, "formation_energy_eV_per_atom": -0.101, "structure_is_by_analogy": true}, {"formula": "TiMo2", "space_group": "I4/mmm", "share_of_atoms": 0.107, "formation_energy_eV_per_atom": -0.147, "structure_is_from": "OQMD"}], "energy_above_that_mixture_meV_per_atom": 40}, "structure": {"cell": {"a": 5.313, "b": 6.725, "c": 6.778, "alpha": 118.28, "beta": 97.88, "gamma": 97.42}, "sites": [["Ti", "2i", 0.1811, 0.1439, 0.4331], ["V", "2i", 0.0333, 0.4377, 0.2845], ["V", "2i", 0.1078, 0.3, 0.8704], ["V", "2i", 0.3927, 0.7158, 0.1476], ["Mo", "2i", 0.2446, -0.0005, 0.9951], ["Mo", "2i", 0.3181, 0.8547, 0.5725], ["Mo", "2i", 0.4667, 0.5755, 0.7195]], "relaxed_in": "r²SCAN", "before_relaxation": {"source": "a calculated one from the Alexandria database", "space_group": "P-1", "cell": {"a": 5.348, "b": 6.729, "c": 6.789, "alpha": 117.99, "beta": 98.01, "gamma": 97.34}, "sites": [["Ti", "2i", 0.1803, 0.1435, 0.4329], ["V", "2i", 0.0331, 0.4387, 0.2835], ["V", "2i", 0.1072, 0.302, 0.8715], ["V", "2i", 0.3915, 0.7151, 0.1456], ["Mo", "2i", 0.2445, 0.0006, 0.9955], ["Mo", "2i", 0.3183, 0.8556, 0.5723], ["Mo", "2i", 0.4663, 0.5748, 0.7185]]}}, "run_times": {"relaxation_and_ground_state": ["The learned potential PET-OMat, first guess at the structure, which DFT may not use (14 atoms): 9 s on 4 vCPUs (Intel Xeon).", "r²SCAN single point, 30 runs: from 10 s (14 atoms, 180 k-points, spin-polarised, light settings) to 2.4 min (56 atoms, 50 k-points, spin-polarised, light settings) on 16 vCPUs, summing to 21 min.", "r²SCAN relaxation, 6 runs (spin-polarised): from 54 s (28 atoms, 112 k-points, 8 steps) to 2.0 min (28 atoms, 120 k-points, 6 steps) on 16 vCPUs, summing to 8.0 min.", "r²SCAN single point with band energies, 2 runs (28 atoms, 240 k-points, spin-polarised): 2.4 min (bands at 159 k-points) and 2.9 min (bands at 160 k-points) on 16 vCPUs (Intel Xeon).", "Together these used 9.2 vCPU-hours."]}}